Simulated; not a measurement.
{"formula": "Rb2BaZn3F12", "space_group": "R-3m", "property": "plasma frequency and Fermi velocity", "method": {"name": "r²SCAN", "program": "The DFT code and BoltzTraP2 26.3.1", "known_error": "In our tests on 28 metals, its plasma frequencies missed the measured ones by 13% in the median and were mostly too high, most of all in the magnets Fe and FeSn, at 1.7 and 2.6 times the measured."}, "notes": ["BoltzTraP2 interpolated the bands from 580 irreducible k-points. The sums over the Fermi surface are at 300 K, without spin–orbit coupling. The plasma frequency is Drude's, unscreened. All electrons are taken to have one mean free path λ, which isn't calculated. Correlations that make electrons heavier are left out.", "These are the figures of the magnetic order that is given, and can change much with that order.", "The remaining notes are on the crystal's structure and ground state.", "Without a U, r²SCAN can turn an insulating oxide or halide with moments into a metal.", "r²SCAN can give a metal moments that are too large, or that the real one lacks, and can choose the wrong order."], "caution": "Some of these results are doubtful; see the notes after them.", "structure": {"cell": {"a": 7.537, "c": 17.052}, "sites": [["Rb", "6c", 0, 0, 0.3927], ["Ba", "3a", 0, 0, 0], ["Zn", "9d", 0.5, 0, 0.5], ["F", "18h", 0.1261, 0.8739, 0.144], ["F", "18h", 0.1421, 0.8579, 0.7254]], "relaxed_in": "r²SCAN", "starting_structure": "a calculated one from the Alexandria database"}, "values": {"plasma_frequency_eV": 0.87, "rms_fermi_velocity_1e5_m_per_s": 1.45, "resistivity_times_mean_free_path_1e-16_ohm_m2": 99.2, "lowest_plasma_frequency_eV": 0.1, "highest_plasma_frequency_eV": 1.06, "resistivity_times_mean_free_path_along_best_axis_1e-16_ohm_m2": 66.4, "resistivity_times_mean_free_path_along_worst_axis_1e-16_ohm_m2": null, "spin_polarisation_of_current_percent": -100}, "ground_state": {"method": "r²SCAN", "program": "dft", "energy_above_hull_meV_per_atom": 12, "magnetic_order": "ferromagnetic", "kind_of_order_is_decided_in_this_method": false}, "notes_on_the_results": {"notes": ["The plasma frequency is 1.06 eV in the ab plane and 0.10 along c, with a root mean square of 0.87.", "The resistivity times λ is 66.4 × 10⁻¹⁶ Ω m² in the ab plane and 7300 along c, with a harmonic mean of 99.2. A product of over 999 isn't given as a value, since it is only rough, and the k-mesh's noise can make it far too low.", "The mean plasma frequency is 0.00 eV for the majority spin and 0.87 eV for the minority spin, which add in squares. In these sums the two spins have 0.00 and 0.21 states per eV and atom. With one relaxation time, the current's spin polarisation is 100%, in favour of the minority spin.", "A plasma frequency under 0.2 eV may be mostly the k-mesh's noise.", "The remaining notes are on the crystal's structure and ground state.", "The magnetic order is undecided, since the lowest states are too close to rank with confidence.", "The ground state's Fermi level lies about 0.3 eV below a gap of about 6.0 eV, with 2 holes between them for every 18 atoms."]}, "run_times": {"this_property": ["r²SCAN single point with band energies, 8 runs (18 atoms, 400 k-points, spin-polarised): from 22 s (bands at 85 k-points) to 95 s (bands at 320 k-points) on 16 vCPUs, summing to 8.1 min.", "BoltzTraP2, band interpolation and Boltzmann transport, 4 runs (18 atoms, 7 bands): from 3 s (231 irreducible k-points) to 5 s (580 irreducible k-points) on 4 vCPUs (AMD EPYC), summing to 16 s.", "Together these used 2.2 vCPU-hours."]}}